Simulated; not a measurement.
{"formula": "SrBAsO5", "space_group": "P3_121", "property": "quasiparticle band gap", "method": {"name": "G₀W₀ from r²SCAN, without phonons or spin–orbit coupling, but for the values that name the coupling", "program": "dft", "known_error": "In our tests on 11 crystals to which it gave over 7 eV, G₀W₀ from r²SCAN missed the measured band gap by 0.45 eV on average and by up to 0.9, and was too wide in all five oxides and too narrow in three of four fluorides."}, "notes": ["For the gap with spin–orbit coupling, each band edge is moved as the coupling moves it in r²SCAN.", "Excitons absorb light below this gap: by some tens of meV in a covalent semiconductor, by up to several tenths of an eV in an oxide, and by 1 to 4 eV where molecular ions or separate groups, such as NO₂⁻ or VO₄³⁻, hold them.", "The DFT code gives the quasiparticle levels, and our own scripts extrapolate them in plane waves and k-points and interpolate them onto a denser mesh of k-points."], "caution": "Some of these results are doubtful; see the notes after them.", "values": {"band_gap_eV": 7.03, "gap_type": "direct, or nearly so", "valence_top_at": "Γ", "conduction_bottom_at": "Γ", "least_direct_gap_eV": 7.03, "numerical_error_eV": 0.08, "quasiparticle_weight_at_valence_top": 0.81, "quasiparticle_weight_at_conduction_bottom": 0.85, "gap_between_the_same_states_in_r²SCAN_eV": 4.27, "gap_between_the_same_states_with_bare_exchange_eV": 14.6, "band_gap_with_spin_orbit_eV": 7.03, "least_direct_gap_with_spin_orbit_eV": 7.03}, "structure": {"cell": {"a": 7.049, "c": 6.962}, "sites": [["Sr", "3a", 0.3933, 0, "1/3"], ["B", "3a", 0.8988, 0, "1/3"], ["As", "3b", 0.4105, 0, "5/6"], ["O", "3b", 0.9685, 0, "5/6"], ["O", "6c", 0.145, 0.6, 0.3284], ["O", "6c", 0.153, 0.3371, 0.0235]], "relaxed_in": "r²SCAN", "starting_structure": "a guess, made by putting other elements into another crystal's structure, and relaxing or resizing it with learned potentials"}, "ground_state": {"method": "r²SCAN", "program": "dft", "energy_above_hull_meV_per_atom": 0, "band_gap_eV": 4.27, "magnetic_order": "none"}, "notes_on_the_results": {"notes": ["Other k-points, in another valley or along a flat band, lie so near an edge in energy that whether the gap is direct is too close to tell. Taken at face value, the valence band is 0.04 eV lower at M than at Γ.", "On 18 k-points, with the screening and the empty bands cut off at 100 eV, G₀W₀'s gap is an unconverged 6.65 eV. Extrapolating the mesh, from 8 and 18 points, changes that by −0.01 eV. Extrapolating the basis, by runs with harder PAW files and cutoffs of up to 260 eV on a coarser mesh, and by a remainder that is fitted to higher cutoffs in small cells, changes it by +0.40 eV. The numerical error is about ±0.08 eV, mostly from the basis.", "Spin–orbit coupling changes r²SCAN's gap by under 0.02 eV."]}, "run_times": {"this_property": ["G₀W₀@r²SCAN quasiparticle energies with their ground state, 2 runs (24 atoms, 2×2×2 k-mesh): 20 s (767 bands, 100 eV screening cutoff) and 56 s (819 bands, 105 eV screening cutoff) on 4 vCPUs (AMD EPYC).", "G₀W₀@r²SCAN quasiparticle energies with their ground state, 2 runs (24 atoms): 23 s (18 k-points, 767 bands, 100 eV screening cutoff) and 33 s (2×2×2 k-mesh, 1,529 bands, 165 eV screening cutoff) on 16 vCPUs (AMD EPYC).", "G₀W₀@r²SCAN quasiparticle energies with their ground state (24 atoms, 2×2×2 k-mesh, 2,939 bands, 260 eV screening cutoff): 63 s on 60 vCPUs (AMD EPYC).", "r²SCAN single point with band energies (24 atoms, 48 k-points, bands at 4 k-points): 19 s on 4 vCPUs (AMD EPYC).", "r²SCAN+SOC single point with band energies (24 atoms, 48 k-points, with a search for the band edges over many further k-points): 17 s on 16 vCPUs (AMD EPYC).", "Together these used 89 vCPU-minutes."]}}